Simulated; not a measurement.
{"material": "amorphous SiO₂/largely crystalline HfO₂ with an oxide layer of 75% Ga and 25% La", "family": "dipole layers between amorphous silica and largely crystalline hafnia", "design": {"dopant": "Ga", "codopant": "La", "share": 25}, "added_cations_1e14_per_cm2": {"Ga": 5.44, "La": 1.81}, "method": "Learned potentials made this structure. NEP89 quenched the two films, and PET-MAD relaxed them, and then, with every mass set to 25 u, melted the middle of the stack at 5000 K, held it at 3200 K for 4.5 ps, cooled it to 1400 K in 9 ps and then to 100 K, and relaxed it. r²SCAN at 500 eV (PAW, Γ point, dipole correction) then relaxed it for up to 12 steps, towards 0.12 eV/Å. Atoms tagged 0 stayed where the potentials put them, and those tagged 2 moved as one body. The undoped stacks' and crystalline oxides' values were calculated beforehand in the DFT code, with the same PAW files. A threshold shift is the vacuum step of a blank, which is the same stack with a layer of HfO₂, less this stack's.", "check_against_measurements": "This method missed its check: for six elements, differences between mean shifts were 0.32 V off, where 0.25 was allowed and predicting no change gives 0.44. That supports a large change's direction, and not its size. The other quantities are unchecked. No measured shift was compared for Ga.", "limits": "There is no silicon channel, gate metal or fixed charge, and the layer was put at the interface by hand. The potentials have no explicit long-range electrostatics. PET-MAD's energies favour large dipoles more than r²SCAN's do, so it probably exaggerates differences between layers. The slab's free faces can set its gap. The melt's height is fixed by an assumed volume for each oxide, which the added thickness mostly repeats.", "note": "This is one small glass. Its step scatters from glass to glass by 0.6 to 1.2 V, depending on the layer, so only the mean of many is a prediction. A state's shares are as the DFT code divides it among the atoms, and another division would give other shares.", "zero_of_the_shifts": "The blank only adds HfO₂ to HfO₂, which should shift nothing, yet its vacuum step lies 0.26 ± 0.05 V from that of the stack with no layer, for an unknown cause. So the zero of these shifts is unsure by about that much, and those from the blank were mostly more negative than the measured ones. This layer's mean shift is negative from the blank and positive from the stack with no layer, so the calculation doesn't show which way it moves a threshold.", "threshold_shift_of_all_cells_V": {"mean": -0.151, "standard_error": 0.07, "cells": 128, "mean_from_the_stack_with_no_layer": 0.114}, "r2SCAN": {"vacuum_step_hafnia_less_silica_eV": -1.106, "slab_gap_eV": 4.057, "highest_filled_state_shares": {"O": 0.95, "Si": 0.0, "Hf": 0.03, "Ga": 0.01, "La": 0.01}, "lowest_empty_state_shares": {"O": 0.58, "Si": 0.04, "Hf": 0.12, "Ga": 0.23, "La": 0.03}, "threshold_shift_V": -0.755, "largest_force_left_eV_per_angstrom": 0.927, "dopants": {"Ga": {"effective_coordination_number": 4.24, "oxygen_bond_angstrom": 1.882, "share_of_its_oxygens_on_Si": 0.44, "share_of_its_oxygens_on_Hf": 0.31}, "La": {"effective_coordination_number": 4.91, "oxygen_bond_angstrom": 2.394, "share_of_its_oxygens_on_Si": 0.18, "share_of_its_oxygens_on_Hf": 0.82}}, "Si_O_Si_bridges": 43, "oxygens_on_one_Si": 10, "O_O_bonds": 0}, "structure_from_the_learned_potentials": {"cell_angstrom": [10.5, 10.5, 29.0], "elements": "O O O O Si O Si O O O O O Si O O Si Si Si O Si Si O O O Si O Si O O Si O O O Si O O O O O Si Si O O Si O O O O O Si Si O O O O O O Si Si O Si O O O Si Si O O Si O O Si O Hf Hf O O O O O O O O O O O O Hf O O Hf Hf O O O Hf Hf O O Hf O Hf Hf O Hf Hf Hf Hf O O Hf O Hf O O O O O O O O O O Hf O O O O Hf Hf Hf Hf O O O O Hf O Hf O O Hf O O O O Ga O La O Ga O Ga Ga O O O O Ga O Ga O La O", "tags": "01001111001000010100011011110001001000001110110010001011111100011010110121211222221112211222122211121112112111222212111121112122211212222221211111111111111111111111", "positions_angstrom": [[7.958, 3.794, 7.721], [6.141, 8.634, 10.173], [5.118, 6.359, 5.421], [9.864, 5.05, 6.17], [2.905, 9.681, 9.639], [0.862, 2.835, 9.914], [3.349, 4.645, 10.81], [6.862, 10.234, 12.186], [9.252, 0.925, 7.872], [0.346, 1.408, 5.739], [4.859, 4.646, 11.376], [6.62, 9.999, 7.735], [1.799, 3.466, 8.683], [5.679, 4.941, 7.509], [5.818, 0.955, 5.562], [1.607, 3.095, 12.974], [1.825, 1.175, 6.417], [6.218, 8.793, 11.809], [1.164, 7.209, 6.628], [4.845, 2.131, 6.112], [5.746, 4.946, 5.877], [6.546, 3.695, 9.748], [6.422, 2.379, 11.859], [1.703, 10.051, 6.422], [0.987, 1.355, 10.592], [4.892, 8.694, 12.712], [8.119, 6.364, 12.002], [7.377, 4.898, 11.999], [5.318, 7.782, 7.75], [0.31, 5.913, 7.202], [3.46, 8.271, 6.076], [1.15, 1.571, 12.286], [8.858, 8.914, 8.901], [5.643, 9.071, 8.684], [2.699, 6.097, 10.559], [2.117, 8.838, 8.501], [7.311, 4.863, 5.412], [4.976, 3.59, 5.36], [1.847, 2.175, 7.705], [2.095, 8.552, 6.902], [9.557, 7.513, 9.514], [1.661, 7.158, 12.698], [7.805, 0.772, 10.057], [9.296, 1.217, 6.242], [9.341, 6.346, 13.038], [3.213, 3.856, 9.38], [4.357, 10.012, 9.002], [9.771, 6.56, 8.227], [8.519, 6.733, 10.469], [6.4, 3.652, 8.193], [5.002, 7.804, 6.15], [8.697, 2.614, 5.666], [0.452, 7.64, 10.344], [8.28, 0.032, 5.693], [10.31, 0.325, 10.204], [8.801, 1.554, 12.439], [1.72, 0.239, 15.36], [9.015, 0.06, 9.224], [7.471, 1.121, 11.627], [2.486, 2.812, 14.33], [6.719, 10.214, 6.097], [3.318, 1.574, 5.839], [5.481, 2.404, 7.622], [2.814, 8.695, 10.901], [1.873, 7.382, 11.144], [8.514, 4.124, 6.224], [2.34, 0.628, 10.091], [6.064, 8.851, 5.473], [6.299, 3.912, 11.304], [7.077, 7.545, 12.43], [1.253, 4.799, 7.934], [2.967, 9.902, 16.055], [6.255, 2.401, 21.816], [8.86, 9.456, 19.539], [7.72, 2.399, 23.209], [10.263, 9.382, 18.006], [10.22, 9.248, 13.4], [1.002, 5.902, 21.819], [1.002, 9.406, 21.816], [1.005, 2.405, 21.826], [8.978, 9.415, 21.618], [3.766, 7.655, 23.575], [4.83, 7.567, 19.937], [2.086, 2.176, 17.495], [5.749, 4.237, 16.228], [6.572, 4.147, 23.638], [3.729, 9.416, 21.619], [0.904, 0.636, 18.347], [2.383, 9.614, 17.611], [3.764, 4.153, 23.585], [5.142, 7.65, 22.109], [7.725, 5.898, 23.207], [7.549, 2.872, 17.698], [1.327, 7.654, 23.628], [8.98, 2.402, 21.626], [5.136, 0.652, 22.108], [6.063, 4.196, 18.373], [2.325, 4.026, 19.524], [6.061, 7.871, 16.025], [10.386, 0.654, 22.111], [4.819, 0.667, 20.019], [4.78, 7.825, 14.488], [3.732, 9.444, 19.482], [6.578, 7.649, 23.634], [3.394, 5.919, 19.514], [6.011, 7.473, 17.974], [7.725, 9.403, 23.205], [3.572, 2.325, 19.513], [10.07, 4.172, 19.913], [10.161, 0.65, 20.006], [2.474, 5.902, 23.205], [6.252, 9.401, 21.819], [2.473, 2.403, 23.213], [9.012, 4.153, 23.582], [10.18, 2.32, 18.082], [1.321, 0.652, 23.637], [10.07, 5.891, 18.031], [5.165, 9.323, 18.116], [2.073, 5.882, 17.824], [4.797, 4.204, 20.007], [9.012, 0.651, 23.583], [10.139, 7.599, 19.929], [8.66, 4.059, 14.844], [8.669, 5.876, 19.494], [6.569, 0.652, 23.634], [7.551, 4.11, 19.86], [3.763, 0.654, 23.581], [1.324, 4.156, 23.64], [10.39, 7.654, 22.106], [8.678, 2.398, 19.44], [0.817, 7.53, 18.201], [10.388, 4.151, 22.114], [7.638, 7.925, 19.204], [8.979, 5.904, 21.622], [9.017, 7.656, 23.575], [3.732, 5.899, 21.622], [2.474, 9.406, 23.203], [3.73, 2.406, 21.627], [5.137, 4.148, 22.113], [7.761, 0.551, 19.064], [6.253, 5.897, 21.823], [0.788, 4.156, 18.196], [4.676, 5.859, 17.954], [0.843, 4.036, 16.123], [2.31, 7.752, 19.525], [2.551, 3.797, 11.914], [0.496, 0.209, 13.888], [4.832, 2.534, 18.02], [3.538, 4.729, 15.82], [0.295, 3.92, 13.324], [10.276, 4.985, 14.769], [7.282, 5.813, 18.003], [1.366, 2.243, 15.715], [7.312, 3.457, 15.892], [3.127, 8.453, 15.37], [10.295, 1.602, 14.859], [0.329, 6.649, 15.277], [2.339, 0.641, 19.687], [0.17, 7.521, 13.667], [7.327, 1.777, 15.132], [8.782, 2.315, 14.065], [4.27, 6.005, 14.307], [6.142, 0.764, 17.074], [4.27, 0.295, 15.947]]}, "structure_after_r2SCAN": {"cell_angstrom": [10.5, 10.5, 29.0], "elements": "O O O O Si O Si O O O O O Si O O Si Si Si O Si Si O O O Si O Si O O Si O O O Si O O O O O Si Si O O Si O O O O O Si Si O O O O O O Si Si O Si O O O Si Si O O Si O O Si O Hf Hf O O O O O O O O O O O O Hf O O Hf Hf O O O Hf Hf O O Hf O Hf Hf O Hf Hf Hf Hf O O Hf O Hf O O O O O O O O O O Hf O O O O Hf Hf Hf Hf O O O O Hf O Hf O O Hf O O O O Ga O La O Ga O Ga Ga O O O O Ga O Ga O La O", "tags": "01001111001000010100011011110001001000001110110010001011111100011010110121211222221112211222122211121112112111222212111121112122211212222221211111111111111111111111", "positions_angstrom": [[7.958, 3.794, 7.721], [6.156, 8.599, 10.141], [5.118, 6.359, 5.421], [9.864, 5.05, 6.17], [2.886, 9.696, 9.643], [0.789, 2.843, 9.844], [3.268, 4.678, 10.873], [6.742, 10.224, 12.143], [9.252, 0.925, 7.872], [0.346, 1.408, 5.739], [4.742, 4.49, 11.508], [6.62, 9.999, 7.735], [1.799, 3.466, 8.683], [5.679, 4.941, 7.509], [5.818, 0.955, 5.562], [1.255, 3.187, 12.85], [1.825, 1.175, 6.417], [6.151, 8.763, 11.774], [1.164, 7.209, 6.628], [4.845, 2.131, 6.112], [5.746, 4.946, 5.877], [6.448, 3.739, 9.749], [6.511, 2.387, 11.854], [1.703, 10.051, 6.422], [0.946, 1.365, 10.507], [4.778, 8.689, 12.568], [8.056, 6.373, 12.004], [7.292, 4.936, 11.956], [5.318, 7.782, 7.75], [0.31, 5.913, 7.202], [3.46, 8.271, 6.076], [0.954, 1.641, 12.164], [8.858, 8.914, 8.901], [5.643, 9.071, 8.684], [2.765, 6.187, 10.608], [2.117, 8.838, 8.501], [7.311, 4.863, 5.412], [4.976, 3.59, 5.36], [1.847, 2.175, 7.705], [2.095, 8.552, 6.902], [9.547, 7.512, 9.506], [1.437, 7.109, 12.671], [7.795, 0.763, 10.034], [9.296, 1.217, 6.242], [9.215, 6.319, 13.139], [3.167, 3.87, 9.447], [4.357, 10.012, 9.002], [9.771, 6.56, 8.227], [8.561, 6.725, 10.507], [6.4, 3.652, 8.193], [5.002, 7.804, 6.15], [8.697, 2.614, 5.666], [0.458, 7.644, 10.275], [8.28, 0.032, 5.693], [10.293, 0.296, 10.173], [8.744, 1.341, 12.538], [1.314, 0.349, 14.79], [9.003, 0.042, 9.2], [7.432, 1.052, 11.592], [2.058, 2.943, 14.249], [6.719, 10.214, 6.097], [3.318, 1.574, 5.839], [5.481, 2.404, 7.622], [2.7, 8.77, 10.946], [1.814, 7.408, 11.154], [8.514, 4.124, 6.224], [2.326, 0.67, 10.042], [6.064, 8.851, 5.473], [6.237, 3.908, 11.312], [7.057, 7.576, 12.394], [1.253, 4.799, 7.934], [2.261, 9.811, 15.631], [5.322, 2.284, 21.451], [8.085, 9.295, 19.167], [6.787, 2.282, 22.844], [9.501, 9.26, 17.608], [9.908, 9.201, 13.204], [0.069, 5.785, 21.454], [0.07, 9.289, 21.451], [0.072, 2.288, 21.461], [8.045, 9.298, 21.253], [2.834, 7.538, 23.21], [3.914, 7.472, 19.606], [1.283, 2.163, 17.314], [4.92, 4.163, 15.867], [5.64, 4.03, 23.273], [2.797, 9.299, 21.254], [0.055, 0.546, 18.007], [1.714, 9.885, 17.187], [2.832, 4.036, 23.221], [4.21, 7.533, 21.744], [6.792, 5.782, 22.843], [6.701, 2.783, 17.337], [0.395, 7.537, 23.263], [8.048, 2.286, 21.262], [4.204, 0.535, 21.743], [5.182, 4.088, 18.016], [1.431, 3.95, 19.279], [5.562, 8.005, 15.87], [9.454, 0.538, 21.746], [3.915, 0.594, 19.666], [4.231, 8.202, 14.409], [2.812, 9.377, 19.113], [5.645, 7.533, 23.269], [2.5, 5.858, 19.15], [5.184, 7.42, 17.743], [6.792, 9.286, 22.84], [2.68, 2.235, 19.139], [9.163, 4.046, 19.565], [9.261, 0.518, 19.646], [1.542, 5.785, 22.84], [5.319, 9.284, 21.454], [1.54, 2.286, 22.848], [8.079, 4.037, 23.217], [9.332, 2.208, 17.751], [0.388, 0.535, 23.272], [9.167, 5.702, 17.627], [4.293, 9.26, 17.814], [1.22, 5.711, 17.516], [3.9, 4.095, 19.625], [8.079, 0.534, 23.218], [9.245, 7.452, 19.522], [8.04, 4.043, 14.671], [7.806, 5.75, 19.139], [5.636, 0.535, 23.269], [6.649, 3.974, 19.509], [2.83, 0.538, 23.217], [0.391, 4.039, 23.275], [9.457, 7.538, 21.741], [7.799, 2.278, 19.071], [-0.089, 7.298, 17.58], [9.456, 4.034, 21.749], [6.766, 7.817, 18.945], [8.046, 5.788, 21.257], [8.084, 7.539, 23.21], [2.799, 5.783, 21.257], [1.541, 9.29, 22.838], [2.797, 2.29, 21.262], [4.204, 4.031, 21.748], [6.957, 0.382, 18.578], [5.321, 5.781, 21.458], [-0.04, 4.013, 17.899], [3.822, 5.808, 17.604], [0.136, 4.011, 15.826], [1.448, 7.732, 18.906], [2.261, 3.979, 11.911], [-0.152, 0.38, 13.489], [4.008, 2.378, 17.656], [2.796, 5.056, 15.391], [-0.155, 3.88, 13.128], [9.659, 5.012, 14.534], [6.406, 5.716, 17.681], [0.848, 2.248, 15.484], [6.52, 3.47, 15.55], [2.23, 8.264, 15.146], [9.727, 1.492, 14.889], [-0.124, 6.731, 15.375], [1.41, 0.549, 19.414], [0.051, 7.628, 13.744], [6.658, 1.765, 14.821], [8.269, 2.261, 14.093], [3.929, 6.341, 14.134], [5.38, 0.658, 16.732], [3.773, -0.256, 15.297]]}, "run_times": ["melt and quench of 2 cells with the learned potential PET-MAD, 64 runs (164 atoms): 2,254 to 5,695 s each on 4 vCPUs (AMD EPYC, Intel Xeon).", "r²SCAN relaxation, 128 runs (164 atoms): 129 to 1,368 s each on 16 vCPUs (AMD EPYC, Intel Xeon).", "HSE06 single point, 4 runs (164 atoms): 398 to 776 s each on 16 vCPUs (AMD EPYC)."]}